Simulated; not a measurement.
{"formula": "NiPS", "space_group": "P2_1/c", "property": "band gap", "method": {"name": "HSE06, without phonons or spin–orbit coupling", "program": "dft", "known_error": "In our tests HSE06 closed several narrow gaps, of up to 0.3 eV, and an optical one of 0.75 eV. A zero can also be false where the real crystal has a lower symmetry."}, "notes": ["The calculation keeps the crystal's symmetry, so it could miss a gap that needs orbitals or charges to order, or atoms to pair."], "caution": "The crystal's structure or ground state is in some doubt; see the notes after the results.", "values": {"band_gap_eV": 0.0}, "structure": {"cell": {"a": 5.493, "b": 4.913, "c": 7.044, "beta": 90.75}, "sites": [["Ni", "4e", 0.2486, 0.0367, 0.3369], ["P", "4e", 0.1273, 0.1359, 0.6366], ["S", "4e", 0.3689, 0.7049, 0.1326]], "relaxed_in": "r²SCAN", "starting_structure": "a calculated one from the Alexandria database"}, "ground_state": {"method": "r²SCAN", "program": "dft", "energy_above_hull_meV_per_atom": 92, "band_gap_eV": 0.0, "magnetic_order": "none"}, "notes_on_the_results": {"notes": ["The remaining notes are on the crystal's structure and ground state.", "The crystal lies 92 meV per atom above another structure of this formula, one built by analogy with a form of PdPS, in space group Pbcn.", "Another structure of this formula, a measured one (COD 9012257) in space group P2_13, lies 59 meV per atom below the crystal."]}, "run_times": {"this_property": ["HSE06 single point with band energies (12 atoms, 80 k-points, bands at 12 k-points): 23 s on 16 vCPUs (AMD EPYC).", "HSE06 single point (12 atoms, 80 k-points): 17 s on 16 vCPUs (AMD EPYC).", "Together these used 11 vCPU-minutes."]}}